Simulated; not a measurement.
{"material": "amorphous SiO₂/largely crystalline HfO₂ with an oxide layer of 75% Ge and 25% Pr", "family": "dipole layers between amorphous silica and largely crystalline hafnia", "design": {"dopant": "Ge", "codopant": "Pr", "share": 25}, "added_cations_1e14_per_cm2": {"Ge": 5.44, "Pr": 1.81}, "method": "Learned potentials made this structure. NEP89 quenched the two films, and PET-MAD relaxed them, and then, with every mass set to 25 u, melted the middle of the stack at 5000 K, held it at 3200 K for 4.5 ps, cooled it to 1400 K in 9 ps and then to 100 K, and relaxed it. r²SCAN in our DFT code at 500 eV (PAW, Γ point, dipole correction) then relaxed it for up to 12 steps, towards 0.12 eV/Å. Atoms tagged 0 stayed where the potentials put them, and those tagged 2 moved as one body. The undoped stacks' and crystalline oxides' values were calculated beforehand in our DFT code, with the same PAW files. A threshold shift is the vacuum step of a blank, which is the same stack with a layer of HfO₂, less this stack's. The learned potential is poor for open 4f shells, so it melted La in place of Pr, and only the DFT relaxation tells the two apart. There Pr is trivalent, with its 4f electrons held in the core, so their levels are left out of the gap.", "check_against_measurements": "This method missed its check: for six elements, differences between mean shifts were 0.32 V off, where 0.25 was allowed and predicting no change gives 0.44. That supports a large change's direction, and not its size. The other quantities are unchecked. No measured shift was compared for Ge. No measured shift was compared for Pr.", "limits": "There is no silicon channel, gate metal or fixed charge, and the layer was put at the interface by hand. The potentials have no explicit long-range electrostatics. PET-MAD's energies favour large dipoles more than r²SCAN's do, so it probably exaggerates differences between layers. The slab's free faces can set its gap. The melt's height is fixed by an assumed volume for each oxide, which the added thickness mostly repeats.", "note": "This is one small glass. Its step scatters from glass to glass by 0.6 to 1.2 V, depending on the layer, so only the mean of many is a prediction. A state's shares are as our DFT code divides it among the atoms, and another division would give other shares.", "caution": "Some of these results are doubtful; see the notes after them.", "zero_of_the_shifts": "The blank only adds HfO₂ to HfO₂, which should shift nothing, yet its vacuum step lies 0.26 ± 0.05 V from that of the stack with no layer, for an unknown cause. So the zero of these shifts is unsure by about that much, and those from the blank were mostly more negative than the measured ones. This layer's mean shift is negative from the blank and positive from the stack with no layer, so the calculation doesn't show which way it moves a threshold.", "threshold_shift_of_all_cells_V": {"mean": -0.194, "standard_error": 0.071, "cells": 126, "mean_from_the_stack_with_no_layer": 0.079}, "r2SCAN": {"vacuum_step_hafnia_less_silica_eV": -2.474, "slab_gap_eV": 3.89, "highest_filled_state_shares": {"O": 0.95, "Si": 0.03, "Hf": 0.0, "Ge": 0.01, "Pr": 0.01}, "lowest_empty_state_shares": {"O": 0.39, "Si": 0.0, "Hf": 0.61, "Ge": 0.0, "Pr": 0.0}, "threshold_shift_V": 1.727, "largest_force_left_eV_per_angstrom": 0.094, "dopants": {"Ge": {"effective_coordination_number": 4.05, "oxygen_bond_angstrom": 1.766, "share_of_its_oxygens_on_Si": 0.48, "share_of_its_oxygens_on_Hf": 0.43}, "Pr": {"effective_coordination_number": 5.19, "oxygen_bond_angstrom": 2.397, "share_of_its_oxygens_on_Si": 0.6, "share_of_its_oxygens_on_Hf": 0.2}}, "Si_O_Si_bridges": 38, "oxygens_on_one_Si": 20, "O_O_bonds": 0}, "structure_from_the_learned_potentials": {"cell_angstrom": [10.5, 10.5, 29.0], "elements": "O Si Si O Si Si O O O O O O O O Si Si O Si O O Si O Si O O O O O O O O O Si Si Si Si O Si O O O O O O O O O Si Si Si O O Si O Si Si Si O O Si O Si O O O O O O O O Si O O O O Hf O Hf Hf O O Hf O O Hf O O O O O O O O O Hf O O O O Hf Hf O Hf Hf Hf O O Hf O Hf O O Hf Hf Hf O Hf O Hf Hf O Hf O O O O O O O O O O O O Hf O O Hf O O Hf Hf O O O Ge Ge O Ge O O O O Ge O Ge Ge O O O O Pr O Pr O O O", "tags": "00111101010010011110101010000111100000111001111110000100010111100000100121211221211121122222111212121221122221222221121211111112212111122221121211111111111111111111111", "positions_angstrom": [[3.792, 8.636, 7.639], [7.759, 6.128, 5.906], [9.725, 1.156, 9.464], [9.253, 3.021, 14.423], [10.41, 8.85, 8.839], [1.588, 10.238, 10.796], [2.529, 9.743, 5.71], [4.078, 5.048, 9.791], [0.84, 8.974, 7.513], [0.877, 8.896, 10.164], [9.82, 1.981, 8.041], [0.315, 0.647, 6.021], [6.878, 1.562, 12.578], [5.934, 2.507, 5.615], [5.158, 8.145, 8.38], [7.389, 2.449, 11.302], [1.687, 4.95, 11.023], [3.154, 1.307, 9.036], [6.466, 0.1, 14.943], [5.305, 6.587, 7.998], [3.07, 4.108, 10.635], [7.894, 6.068, 7.517], [3.199, 1.85, 15.034], [7.062, 10.428, 5.57], [6.277, 2.602, 10.106], [6.581, 5.103, 5.458], [7.075, 1.338, 7.767], [5.059, 8.904, 5.332], [7.426, 7.683, 5.497], [5.195, 8.365, 9.975], [6.414, 0.095, 10.005], [8.685, 1.827, 10.518], [1.914, 8.436, 13.106], [0.003, 4.905, 6.044], [1.467, 10.311, 6.794], [2.9, 5.617, 5.839], [6.392, 8.9, 7.637], [5.436, 4.038, 5.923], [2.777, 7.339, 12.228], [1.852, 5.588, 14.049], [7.718, 3.878, 12.045], [0.161, 3.307, 5.891], [8.515, 2.015, 5.718], [9.646, 7.448, 8.903], [0.588, 0.98, 10.385], [2.165, 3.0, 14.576], [2.872, 2.728, 9.813], [9.475, 1.797, 15.501], [6.097, 1.349, 9.05], [7.073, 1.446, 6.149], [10.377, 5.223, 7.643], [4.625, 1.343, 8.347], [3.629, 8.592, 6.003], [8.857, 5.319, 9.944], [6.535, 8.962, 5.998], [9.963, 1.967, 6.421], [4.356, 5.309, 8.262], [1.905, 9.886, 12.333], [9.2, 5.596, 5.323], [7.095, 0.3, 16.422], [3.028, 0.143, 10.156], [6.222, 9.253, 10.914], [9.397, 10.119, 8.98], [1.372, 5.433, 5.371], [4.016, 4.548, 5.252], [2.956, 5.472, 7.464], [5.168, 4.098, 7.538], [2.117, 0.875, 7.868], [9.678, 0.422, 14.792], [3.246, 7.139, 5.431], [9.157, 5.873, 8.496], [9.55, 8.151, 18.39], [4.32, 7.318, 23.748], [2.644, 6.56, 17.801], [0.823, 10.132, 23.703], [6.074, 10.064, 19.571], [4.35, 8.934, 20.106], [0.822, 3.512, 22.214], [4.323, 8.764, 22.226], [0.754, 3.661, 20.083], [6.074, 4.927, 21.732], [2.652, 5.2, 19.563], [7.805, 3.747, 20.135], [8.063, 9.6, 16.841], [4.321, 3.511, 22.216], [4.371, 6.256, 19.626], [2.526, 3.786, 18.108], [6.074, 10.177, 21.742], [0.821, 4.878, 23.688], [7.82, 10.131, 23.703], [7.824, 4.878, 23.689], [2.572, 4.926, 21.732], [6.07, 3.173, 18.381], [6.981, 4.835, 14.744], [2.797, 10.078, 19.537], [7.819, 2.074, 23.744], [9.405, 3.703, 18.207], [7.819, 7.318, 23.747], [2.227, 1.243, 18.552], [6.071, 6.174, 23.318], [0.631, 4.301, 14.864], [4.32, 2.072, 23.747], [0.822, 8.765, 22.229], [0.771, 2.614, 18.277], [7.878, 2.313, 18.57], [2.573, 2.397, 21.931], [9.572, 7.651, 21.937], [7.822, 8.765, 22.227], [9.571, 10.178, 21.747], [5.994, 4.935, 19.489], [6.071, 7.651, 21.936], [2.571, 10.178, 21.744], [9.571, 6.172, 23.319], [9.57, 0.93, 23.328], [2.571, 6.173, 23.318], [9.909, 1.13, 18.643], [9.499, 5.011, 19.694], [0.822, 2.074, 23.743], [9.499, 9.941, 19.618], [6.071, 0.926, 23.325], [8.081, 1.716, 16.448], [0.734, 7.02, 17.554], [4.227, 3.755, 20.033], [4.098, 2.224, 16.33], [0.679, 6.137, 19.409], [6.177, 0.657, 17.707], [7.718, 0.839, 19.85], [9.571, 2.399, 21.933], [4.326, 10.13, 23.7], [7.86, 6.194, 19.243], [4.323, 4.877, 23.689], [0.3, 5.546, 16.391], [0.918, 9.298, 19.995], [5.779, 5.626, 17.652], [4.612, 7.178, 17.613], [9.572, 4.926, 21.731], [6.07, 2.398, 21.932], [7.82, 3.513, 22.214], [2.572, 7.652, 21.936], [4.456, 0.888, 19.623], [4.138, 2.405, 18.293], [2.572, 0.928, 23.326], [7.803, 8.881, 20.11], [0.822, 7.318, 23.747], [0.208, 2.525, 16.292], [8.24, 4.291, 13.66], [5.694, 0.558, 13.401], [7.691, 7.359, 13.866], [2.393, 9.457, 16.003], [0.85, 8.707, 16.435], [2.749, 8.603, 14.516], [5.478, 9.695, 12.332], [6.196, 8.342, 18.277], [2.546, 5.618, 12.49], [3.724, 4.291, 12.157], [6.847, 6.578, 15.189], [7.844, 7.645, 18.13], [4.199, 1.348, 13.809], [8.074, 6.933, 16.498], [3.319, 9.204, 17.515], [5.303, 7.217, 15.689], [9.13, 6.902, 11.594], [9.696, 5.256, 13.519], [9.331, 8.699, 14.93], [7.591, 8.475, 11.18], [2.248, 0.6, 15.533], [0.343, 8.018, 13.213]]}, "structure_after_r2SCAN": {"cell_angstrom": [10.5, 10.5, 29.0], "elements": "O Si Si O Si Si O O O O O O O O Si Si O Si O O Si O Si O O O O O O O O O Si Si Si Si O Si O O O O O O O O O Si Si Si O O Si O Si Si Si O O Si O Si O O O O O O O O Si O O O O Hf O Hf Hf O O Hf O O Hf O O O O O O O O O Hf O O O O Hf Hf O Hf Hf Hf O O Hf O Hf O O Hf Hf Hf O Hf O Hf Hf O Hf O O O O O O O O O O O O Hf O O Hf O O Hf Hf O O O Ge Ge O Ge O O O O Ge O Ge Ge O O O O Pr O Pr O O O", "tags": "00111101010010011110101010000111100000111001111110000100010111100000100121211221211121122222111212121221122221222221121211111112212111122221121211111111111111111111111", "positions_angstrom": [[3.792, 8.636, 7.639], [7.759, 6.128, 5.906], [9.712, 1.126, 9.443], [9.146, 2.747, 14.143], [10.408, 8.828, 8.832], [1.575, 10.214, 10.773], [2.529, 9.743, 5.71], [4.056, 5.034, 9.786], [0.84, 8.974, 7.513], [0.904, 8.877, 10.121], [9.82, 1.981, 8.041], [0.315, 0.647, 6.021], [6.806, 1.502, 12.524], [5.934, 2.507, 5.615], [5.158, 8.145, 8.38], [7.334, 2.379, 11.234], [1.641, 4.806, 11.01], [3.158, 1.28, 9.029], [6.348, -0.213, 14.741], [5.305, 6.587, 7.998], [3.064, 4.057, 10.605], [7.894, 6.068, 7.517], [3.058, 1.568, 14.771], [7.062, 10.428, 5.57], [6.227, 2.57, 10.064], [6.581, 5.103, 5.458], [7.075, 1.338, 7.767], [5.059, 8.904, 5.332], [7.426, 7.683, 5.497], [5.188, 8.312, 9.965], [6.403, 0.059, 9.976], [8.646, 1.764, 10.492], [1.797, 8.283, 12.95], [0.003, 4.905, 6.044], [1.467, 10.311, 6.794], [2.9, 5.617, 5.839], [6.392, 8.9, 7.637], [5.436, 4.038, 5.923], [2.649, 7.188, 12.082], [1.784, 5.394, 14.021], [7.618, 3.83, 11.928], [0.161, 3.307, 5.891], [8.515, 2.015, 5.718], [9.648, 7.424, 8.936], [0.564, 0.95, 10.383], [2.026, 2.708, 14.297], [2.865, 2.693, 9.783], [9.325, 1.494, 15.182], [6.086, 1.313, 9.025], [7.073, 1.446, 6.149], [10.377, 5.223, 7.643], [4.625, 1.343, 8.347], [3.629, 8.592, 6.003], [8.835, 5.239, 9.901], [6.535, 8.962, 5.998], [9.963, 1.967, 6.421], [4.356, 5.309, 8.262], [1.832, 9.788, 12.307], [9.2, 5.596, 5.323], [7.0, -0.003, 16.185], [3.024, 0.132, 10.169], [6.251, 9.186, 10.842], [9.392, 10.094, 8.954], [1.372, 5.433, 5.371], [4.016, 4.548, 5.252], [2.956, 5.472, 7.464], [5.168, 4.098, 7.538], [2.117, 0.875, 7.868], [9.483, 0.11, 14.48], [3.246, 7.139, 5.431], [9.157, 5.873, 8.496], [9.412, 7.693, 18.133], [4.165, 6.794, 23.417], [2.51, 6.166, 17.56], [0.668, 9.608, 23.372], [5.907, 9.635, 19.254], [4.192, 8.458, 19.779], [0.667, 2.988, 21.882], [4.168, 8.24, 21.895], [0.596, 3.187, 19.765], [5.919, 4.403, 21.401], [2.507, 4.75, 19.257], [7.683, 3.27, 19.831], [8.016, 9.374, 16.702], [4.166, 2.988, 21.884], [4.234, 5.779, 19.356], [2.381, 3.361, 17.795], [5.919, 9.653, 21.411], [0.666, 4.354, 23.357], [7.665, 9.608, 23.372], [7.669, 4.355, 23.357], [2.417, 4.402, 21.401], [5.937, 2.759, 18.09], [6.897, 4.516, 14.666], [2.648, 9.632, 19.233], [7.664, 1.55, 23.413], [9.258, 3.253, 17.901], [7.664, 6.795, 23.416], [2.096, 0.804, 18.256], [5.916, 5.65, 22.987], [0.533, 4.026, 14.656], [4.165, 1.548, 23.415], [0.667, 8.242, 21.898], [0.641, 2.168, 17.95], [7.745, 1.871, 18.298], [2.418, 1.873, 21.6], [9.417, 7.127, 21.606], [7.667, 8.241, 21.896], [9.416, 9.654, 21.416], [5.855, 4.488, 19.176], [5.916, 7.127, 21.604], [2.416, 9.654, 21.413], [9.416, 5.649, 22.987], [9.415, 0.406, 22.996], [2.416, 5.65, 22.987], [9.784, 0.709, 18.358], [9.382, 4.546, 19.373], [0.667, 1.55, 23.412], [9.348, 9.502, 19.263], [5.916, 0.403, 22.994], [7.945, 1.428, 16.158], [0.617, 6.671, 17.344], [4.069, 3.277, 19.724], [3.975, 1.914, 16.056], [0.549, 5.697, 19.159], [6.03, 0.315, 17.445], [7.59, 0.352, 19.559], [9.416, 1.875, 21.602], [4.171, 9.606, 23.369], [7.706, 5.726, 19.008], [4.168, 4.354, 23.358], [0.128, 5.18, 16.248], [0.765, 8.835, 19.654], [5.659, 5.251, 17.373], [4.457, 6.78, 17.341], [9.418, 4.402, 21.4], [5.915, 1.874, 21.601], [7.666, 2.989, 21.883], [2.417, 7.128, 21.605], [4.308, 0.43, 19.35], [4.009, 1.962, 18.014], [2.417, 0.405, 22.995], [7.646, 8.37, 19.749], [0.667, 6.794, 23.416], [0.077, 2.163, 15.991], [8.159, 4.106, 13.544], [5.627, 0.418, 13.245], [7.585, 7.008, 13.678], [2.237, 9.178, 15.796], [0.698, 8.407, 16.245], [2.645, 8.315, 14.357], [5.451, 9.548, 12.228], [6.034, 7.962, 17.962], [2.487, 5.49, 12.462], [3.72, 4.23, 12.129], [6.694, 6.262, 14.998], [7.677, 7.221, 17.992], [4.081, 1.125, 13.565], [7.894, 6.67, 16.295], [3.188, 8.839, 17.267], [5.118, 6.854, 15.426], [9.03, 6.755, 11.558], [9.631, 5.053, 13.424], [9.175, 8.4, 14.804], [7.633, 8.455, 11.111], [2.108, 0.319, 15.308], [0.23, 7.858, 13.081]]}, "notes_on_the_results": {"known_limit": "Where our DFT code holds a lanthanide's 4f shell in the core, it uses pslibrary's PAW files with an added f projector. That projector was set by agreement with VASP, so a repeat in VASP isn't wholly independent. "}, "run_times": ["melt and quench of 2 cells with the learned potential PET-MAD, 64 runs (167 atoms): 2,354 to 7,652 s each on 4 vCPUs (AMD EPYC, Intel Xeon).", "r²SCAN relaxation in our DFT code, 128 runs (167 atoms): 115 to 1,089 s each on 16 vCPUs (AMD EPYC, Intel Xeon).", "HSE06 single point in our DFT code, 4 runs (167 atoms): 449 to 905 s each on 16 vCPUs (AMD EPYC, Intel Xeon)."]}